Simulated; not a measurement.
{"formula": "SrIr2InSn", "space_group": "P4/nmm", "property": "Mössbauer parameters", "of": {"nucleus": "193Ir"}, "method": {"name": "r²SCAN", "program": "dft", "known_error": "These runs use's own PAW data, which differ from the ground state's."}, "notes": ["Spin–orbit coupling is left out, which can move the gradients at and beside Ir, In and Sn. In our tests it moved some heavy elements' by next to nothing, and Bi's in Bi₂Se₃ by over half."], "structure": {"origin_choice": 2, "cell": {"a": 4.456, "c": 11.173}, "sites": [["Sr", "2c", 0.25, 0.25, 0.2453], ["Ir", "2a", 0.75, 0.25, 0], ["Ir", "2c", 0.25, 0.25, 0.6392], ["In", "2b", 0.75, 0.25, 0.5], ["Sn", "2c", 0.25, 0.25, 0.8741]], "relaxed_in": "r²SCAN", "starting_structure": "a calculated one from the Open Quantum Materials Database"}, "values": {"sites": {"Ir1": {"isomer_shift_mm_per_s": -0.79, "quadrupole_splitting_mm_per_s": 1.57, "Vzz_1e21_V_per_m2": 10.2, "asymmetry": 0, "Vzz_axis": "along c"}, "Ir2": {"isomer_shift_mm_per_s": 0.47, "quadrupole_splitting_mm_per_s": -2.07, "Vzz_1e21_V_per_m2": -13.4, "asymmetry": 0, "Vzz_axis": "along c (towards a neighbouring Sn)"}}, "mean_isomer_shift_mm_per_s": -0.16}, "ground_state": {"method": "r²SCAN", "program": "dft", "energy_above_hull_meV_per_atom": 0, "magnetic_order": "none"}, "notes_on_the_results": {"notes": ["The parameters are for atoms at rest. Velocities are for the γ ray of 73 keV. The splitting has the sign of eQVzz, for the ground level's tabulated quadrupole moment Q of +751 mb (Stone, IAEA, INDC(NDS)-0833, 2021). A site's number counts its element's sites in the structure's order.", "By Löwdin's projections in the DFT code, Ir1's d orbitals hold 8.21 electrons, and dxy + dx²−y² − (dxz + dyz)/2 − dz² is −0.21, with z along the axis of Vzz; Ir2's d orbitals hold 8.32 electrons, and dxy + dx²−y² − (dxz + dyz)/2 − dz² is +0.12, with z along the axis of Vzz. These counts move charge from anions to cations, so they compare only between sites with like neighbours, and to about 0.03 electron. A positive imbalance makes Vzz more positive, but uneven p orbitals, which aren't counted, often outweigh it.", "The isomer shift is against Ir metal, from the density at the nucleus by a straight line that is fitted to the measured shifts of 7 sites. So few sites make the known error itself unsure, and five of them are complex ions, which we calculated in salts of our own choice."]}, "run_times": {"this_property": ["r²SCAN single point with electric field gradients (10 atoms, 1,690 k-points): 1.7 min on 4 vCPUs (Intel Xeon).", "r²SCAN single point with electric field gradients on a coarser k-mesh as a check (10 atoms, 784 k-points): 71 s on 4 vCPUs (Intel Xeon).", "r²SCAN single point (10 atoms, 384 k-points): 17 s on 4 vCPUs (AMD EPYC).", "Together these used 13 vCPU-minutes."]}}